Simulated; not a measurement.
{"molecule": "YOBr", "what": "The cross section and rate for the ionisation of bromooxoyttrium by electrons, with its polarisability, in the gas", "formula": "BrOY", "about": "Each species is calculated as one molecule in vacuum, in its lowest form found. Molecules are chosen to fill series, and some have never been made.", "series": ["The ions of MOBr, in the gas", "The ions of Y(O)X, in the gas"], "method": {"structure": "The lowest form found of the neutral, a singlet, from starts that the learned potential OrbMol-v2 proposed. It was relaxed in ωB97X-D3(BJ), in PySCF.", "cross_section": "The binary-encounter-Bethe (BEB) model of Kim and Rudd (Phys. Rev. A 50, 3954), a formula with no fitted constant, on the binding and kinetic energies of Hartree–Fock orbitals from PySCF 2.15.1. Those are in def2-TZVP. The level with the largest share (64%) of the orbital that ωB97X-D3(BJ)'s ion lacks is moved to ωB97M-V's vertical ionisation energy, as is any that lies above that, and the others keep Hartree–Fock's energies, which are often too deep. The rates depend strongly on those levels, so they're rougher than the peak. It's the total over all the ions that a collision gives, but leaves out excitation followed by autoionisation. Orbitals of like energies are listed together. Atoms beyond Ne have that basis uncontracted, and SBKJC core potentials, after Huo and Kim (Chem. Phys. Lett. 319, 576). Ionisation from those cores is left out.", "on_G₀W₀'s_levels": "The same sum, on ωB97X-D3(BJ)'s orbitals in that basis, with their binding energies from PySCF's G₀W₀ (density-fitted, by analytic continuation), and with no level moved. Each estimates a band of the photoelectron spectrum, without spin–orbit coupling, though beyond about 20 eV a real band often breaks up into satellites. Levels that DFT puts deeper than 40 eV only keep DFT's energies, and are marked so. A level's make-up is Löwdin's, in the free atoms' orbitals.", "dipole_and_polarisability": "ωB97M-V without its VV10 term, in PySCF, with all electrons in x2c-TZVPPall and diffuse functions. The polarisability is the electronic part alone, from the dipole in small static fields."}, "checks_against_measurements": ["On 1 measured peak cross section of a transition metal's compound, BEB on Hartree–Fock's levels is off by 0.30 Å² (2.0%), but that is too few to judge. BEB on G₀W₀'s levels is off by 9.7%.", "The rates, and the cross sections away from the peak, aren't checked.", "On 23 measured first photoelectron bands of transition metals' compounds (mostly closed shells), G₀W₀ is off by a mean of 0.25 eV (2.6%) and at most 0.7 eV, which passes the limit of 5% that was set beforehand. Their deeper levels aren't checked.", "On 16 measured polarisabilities (of hydrides, halides, three metallocenes and OsO4), ωB97M-V is off by a mean of 0.31 Å³ (3.6%), which passes the limit of 6% that was set beforehand, as do its trends. It had no case like this one, so this counts as unchecked."], "vertical_ionisation_energy_eV": {"ωB97M-V": 9.29, "PBE0-D3(BJ)": 9.06, "r²SCAN-D4": 8.92, "B2GP-PLYP-D3(BJ)": 9.5, "CCSD(T)": 9.41}, "Hartree–Fock_orbitals_[binding_eV,kinetic_eV,electrons]": [[10.2, 33.1, 2, "moved to the ionisation energy"], [10.6, 21.9, 2], [10.7, 41.0, 2], [11.0, 44.0, 4], [11.7, 31.7, 2], [26.3, 15.3, 2], [28.5, 73.4, 2], [35.6, 36.0, 4], [37.7, 41.8, 2], [60.7, 24.1, 2], [556.6, 794.6, 2]], "BEB_cross_section_Å²": {"10 eV": 0.109, "12 eV": 0.95, "15 eV": 2.88, "20 eV": 5.35, "30 eV": 8.1, "50 eV": 10.2, "70 eV": 10.5, "100 eV": 10.1, "200 eV": 7.92, "500 eV": 4.61, "1000 eV": 2.78}, "its_peak": {"eV": 69, "Å²": 10.5}, "BEB_rate_coefficient_for_Maxwellian_electrons_m³_per_s": {"kT = 2 eV": {"value": 4.7e-16, "with_the_methods'_highest_and_lowest_ionisation_energies": [4.5e-16, 5.2e-16]}, "kT = 3 eV": {"value": 3.5e-15, "with_the_methods'_highest_and_lowest_ionisation_energies": [3.4e-15, 3.7e-15]}, "kT = 5 eV": {"value": 2e-14, "with_the_methods'_highest_and_lowest_ionisation_energies": [1.9e-14, 2.1e-14]}, "kT = 10 eV": {"value": 8.7e-14, "with_the_methods'_highest_and_lowest_ionisation_energies": [8.6e-14, 9e-14]}}, "on_G₀W₀'s_levels": {"G₀W₀_levels_[binding_eV,kinetic_eV,electrons,make-up]": [[9.3, 47.3, 2, "54% O 2p, 38% Br 4p"], [9.9, 49.7, 2, "70% O 2p"], [10.0, 31.8, 2, "58% Br 4p, 34% O 2p"], [10.2, 37.1, 2, "45% O 2p, 35% Br 4p"], [10.3, 27.2, 2, "67% Br 4p"], [10.9, 26.7, 2, "65% Br 4p"], [22.4, 18.1, 2, "86% Br 4s"], [24.2, 75.3, 2, "68% O 2s"], [32.8, 36.9, 6, "93% Y 4p"], [53.7, 24.3, 2, "98% Y 4s", "DFT's"], [520.6, 793.9, 2, "100% O 1s", "DFT's"]], "BEB_cross_section_Å²": {"10 eV": 0.0996, "12 eV": 1.42, "15 eV": 3.53, "20 eV": 6.14, "30 eV": 9.13, "50 eV": 11.4, "70 eV": 11.7, "100 eV": 11.2, "200 eV": 8.7, "500 eV": 5.04, "1000 eV": 3.04}, "its_peak": {"eV": 67, "Å²": 11.7}, "BEB_rate_coefficient_for_Maxwellian_electrons_m³_per_s": {"kT = 2 eV": 6.2e-16, "kT = 3 eV": 4.4e-15, "kT = 5 eV": 2.3e-14, "kT = 10 eV": 1e-13}, "agreement": "Its first level, at 9.33 eV, is within 1% of ωB97M-V's vertical ionisation energy without its spin–orbit shift. Its peak is 11% above that on Hartree–Fock's levels, and its rate at kT = 3 eV is 25% above theirs."}, "in_ωB97M-V": {"dipole_moment_D": 7.29, "mean_polarisability_Å³": 8.89}, "atoms_in_ωB97X-D3(BJ)_Å": "Y 0.000 0.000 0.000; O -0.315 -1.761 0.140; Br 2.083 1.136 1.153", "run_times": ["ωB97X-D3(BJ) relaxations of a neutral species, with its vibrations, and its single points in four functionals and with spin–orbit coupling, and its ions at that structure, its Hartree–Fock orbitals and its dipole in small fields, in PySCF (3 atoms): 314 s on 4 vCPUs (AMD EPYC).", "ωB97X-D3(BJ) single points of a neutral and its cation, with the neutral's Hartree–Fock orbitals and G0W0 levels, in PySCF (3 atoms): 30 s on 4 vCPUs (Intel Xeon)."]}